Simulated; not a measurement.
{"formula": "Sr2GaSnBi", "space_group": "Pmmn", "property": "plasma frequency and Fermi velocity", "method": {"name": "r²SCAN+rVV10", "program": "The DFT code and BoltzTraP2 26.3.1", "known_error": "In our tests on 28 metals, its plasma frequencies missed the measured ones by 13% in the median and were mostly too high, most of all in the magnets Fe and FeSn, at 1.7 and 2.6 times the measured."}, "notes": ["BoltzTraP2 interpolated the bands from 288 irreducible k-points. The sums over the Fermi surface are at 300 K, without spin–orbit coupling. The plasma frequency is Drude's, unscreened. All electrons are taken to have one mean free path λ, which isn't calculated. Correlations that make electrons heavier are left out."], "values": {"plasma_frequency_eV": 1.61, "rms_fermi_velocity_1e5_m_per_s": 4.08, "resistivity_times_mean_free_path_1e-16_ohm_m2": 83.2, "lowest_plasma_frequency_eV": 0.82, "highest_plasma_frequency_eV": 2.12, "resistivity_times_mean_free_path_along_best_axis_1e-16_ohm_m2": 52.8, "resistivity_times_mean_free_path_along_worst_axis_1e-16_ohm_m2": 234}, "structure": {"origin_choice": 2, "cell": {"a": 4.555, "b": 8.791, "c": 8.221}, "sites": [["Sr", "4e", 0.25, 0.4994, 0.237], ["Ga", "2a", 0.25, 0.25, 0.5855], ["Sn", "2b", 0.25, 0.75, 0.5884], ["Bi", "2a", 0.25, 0.25, 0.9175]], "relaxed_in": "r²SCAN+rVV10", "starting_structure": "a calculated one from the Alexandria database"}, "ground_state": {"method": "r²SCAN+rVV10", "program": "dft", "energy_above_hull_meV_per_atom": 67, "magnetic_order": "none"}, "notes_on_the_results": {"notes": ["The plasma frequency is 2.12 eV along a, 1.61 along b and 0.82 along c, with a root mean square of 1.61. On their own k-mesh, these sums have 0.20 states per eV and atom at the Fermi level.", "The resistivity times λ is 52.8 × 10⁻¹⁶ Ω m² along a, 77.9 along b and 234 along c, with a harmonic mean of 83.2.", "The remaining notes are on the crystal's structure and ground state.", "Spin–orbit coupling takes the ground state's density of states at the Fermi level from 0.20 to 0.25 per eV per atom."]}, "run_times": {"this_property": ["r²SCAN+rVV10 single point with band energies, 5 runs (10 atoms, 160 k-points): from 14 s (bands at 125 k-points) to 28 s (bands at 320 k-points) on 16 vCPUs (AMD EPYC), summing to 95 s.", "BoltzTraP2, band interpolation and Boltzmann transport, 3 runs (10 atoms): from 3 s (5 bands, 52 irreducible k-points) to 4 s (6 bands, 288 irreducible k-points) on 4 vCPUs (AMD EPYC), summing to 10 s.", "Together these used 26 vCPU-minutes."]}}